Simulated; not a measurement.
{"formula": "La5Fe2", "space_group": "C2/c", "property": "orbital make-up of the electronic states", "method": {"name": "r²SCAN, with Löwdin's projections of the states", "program": "our DFT code", "known_error": "In our tests on 61 crystals, our DFT code and VASP agreed within 0.05 eV on a centre and 1 point on a share nine times in ten, but another choice of orbitals often changes a share by 10 to 60% of itself, and typically moves a centre by 0.1 eV, or by 0.3 for an early metal's d and 0.7 for a metal's p."}, "notes": ["Our DFT code projects the states on free atoms' orbitals, made orthogonal by Löwdin's method, and our own script averages over energy, so counts and shares are approximate.", "A shell's centre is the mean energy of the middle 80% of its filled states, over all its element's atoms, and its marks are the means around their 10% and 90% points. Its count includes its share of the bonds, so a formally empty shell has one too.", "Energies are from the Fermi level, and states are counted down to −12 eV, or −17 for La 5d. A shell may have gaps between its marks, so its centre is a mean and needn't be a level. Weight in a distant band can pull a mark far out, and the centre too.", "Densities of states are of both spins, and are converged to about 5%, except beside narrow peaks and in dips. Those at the Fermi level are averaged over about 0.1 eV, so beside a steep edge they take in its tail.", "The rest of the states lies in shells that aren't named, such as most elements' outer s, or in no orbital, as between the atoms. Most metals' empty p shells aren't projected on, so their neighbours' counts and shares take in part of that weight.", "The d shell of La is wide enough to take in part of the neighbours' states, so its weight in the filled states and at the Fermi level can be too high.", "The f shell of La is empty in the free atom, so its count is mixed in from other states, and its weight in the filled states and at the Fermi level depends much on the projection.", "The remaining notes are on the crystal's structure and ground state.", "r²SCAN puts the magnetic metals Cr, Fe and Co too low in energy beside many of their compounds, so one that has been made can seem unstable, most of all where that element is among its competing phases.", "r²SCAN can give a metal moments that are too large, or that the real one lacks, and can choose the wrong order."], "values": {"filled_shells": {"La 5d": {"electrons_per_atom": 2.4, "centre_eV": -1.31, "lower_mark_eV": -2.7, "upper_mark_eV": -0.3}, "La 4f": {"electrons_per_atom": 0.2, "centre_eV": -1.04, "lower_mark_eV": -2.5, "upper_mark_eV": -0.2}, "Fe 3d": {"electrons_per_atom": 6.8, "centre_eV": -2.0, "lower_mark_eV": -2.8, "upper_mark_eV": -0.5}}, "states_at_the_fermi_level_per_eV_per_atom": 1.12, "mean_states_per_eV_per_atom_in_ranges_from_the_fermi_level": {"−1.5 to 0 eV": 1.39, "−0.3 to 0 eV": 1.13, "0 to 0.3 eV": 1.02, "0 to 1.5 eV": 1.32}, "shares_at_the_fermi_level_percent": {"La 5d": 55, "Fe 3d": 25, "La 4f": 6, "the rest": 14}, "states_at_the_fermi_level_per_eV_per_atom_of_its_element": {"La 5d": 0.86, "La 4f": 0.097, "Fe 3d": 0.96}}, "structure": {"cell": {"a": 16.714, "b": 6.911, "c": 7.195, "beta": 94.39}, "sites": [["La", "4e", 0, 0.0842, 0.25], ["La", "8f", 0.092, 0.3721, 0.8913], ["La", "8f", 0.2171, 0.068, 0.3323], ["Fe", "8f", 0.1082, 0.2275, 0.5736]], "relaxed_in": "r²SCAN", "starting_structure": "a guess, made by putting other elements into another crystal's structure, and relaxing or resizing it with learned potentials"}, "ground_state": {"method": "r²SCAN", "program": "our DFT code", "energy_above_hull_meV_per_atom": 183, "magnetic_order": "antiferromagnetic"}, "notes_on_the_results": {"notes": ["Within 1.5 eV of the Fermi level the density of states, per eV and atom and averaged over about 0.1 eV, is highest (1.96) at the upper end of that range. Within 1.5 eV of the Fermi level it is lowest (0.95) at +0.15 eV."]}, "run_times": {"this_property": ["Our DFT code, r²SCAN single point with density of states (14 atoms, 180 k-points, 1,089-point k-mesh for the density of states, spin-polarised): 22 min on 16 vCPUs (Intel Xeon)."]}}